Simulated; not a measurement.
{"subject": "cubic SrTiO₃ with Cl on 2.08% of the O sites (1.0×10²¹ cm⁻³)", "series": ["Dopants on 2.08% of the O sites of cubic SrTiO₃ (1.0×10²¹ cm⁻³)", "Cl on O in cubic SrTiO₃"], "host": {"name": "cubic SrTiO₃", "space_group": "Pm-3m", "conventional_vectors_ang": {"a": [3.907, 0.0, 0.0], "b": [0.0, 3.907, 0.0], "c": [0.0, 0.0, 3.907]}, "about": "Its lattice was relaxed beforehand in our DFT code, with r²SCAN. It's kept cubic, as at room temperature, though its octahedra would turn at 0 K.", "conduction_edge_at": "Γ", "valence_edge_at": "R"}, "cell": {"about": "One neutral dopant in a periodic cell with the undoped lattice, so the dopants form an ordered array, all of them substitutional, with no pairs, clusters or compensating defects. It doesn't show whether so much can be dissolved, or how much of it would be active in a real sample. In particular, one neutral dopant can't form a negative DX centre by taking another's electron.", "formula": "Sr16Ti16O47Cl", "nearest_dopants_apart_ang": 11.1, "vectors_ang": [[0.0, 7.813, 7.813], [7.813, 0.0, 7.813], [7.813, 7.813, 0.0]]}, "structure": {"method": "r²SCAN in VASP 6.6.1 (our patched build), on a k-mesh of 3×3×3, through Γ, with our own optimiser. PBEsol first relaxed 6 starts with no symmetry in a cell of 80 atoms: the dopant on its site, with its neighbours moved out or in, with a bond broken in either of two ways, and shaken. r²SCAN then relaxed the lowest few there, each with the symmetry that it nearly had, and the best once more with no symmetry and a bond stretched. A form with less symmetry is taken only if it's lower by about 0.03 eV. In r²SCAN, a dopant whose valence differs from the replaced atom's began with a moment, and unless one is given lost it, or was lower without it. A hybrid's own relaxation, which wasn't run, might trap a carrier that this leaves free.", "site": "O site, beside 2 Ti", "point_group": "4/mmm", "keeps_the_site's_symmetry": true, "dopant's_move_ang": 0.0, "bonds_ang": ["Ti 2.282", "Ti 2.282"], "the_replaced_atom's_bonds_ang": ["Ti 1.953", "Ti 1.953"], "atoms_near_the_dopant_ang": ["Cl 0.000 0.000 0.000", "Ti 2.282 0.000 0.000", "Ti -2.282 0.000 0.000", "O 2.090 -1.934 0.000", "O 2.090 0.000 -1.934", "O 2.090 0.000 1.934", "O 2.090 1.934 0.000", "O -2.090 -1.934 0.000", "O -2.090 0.000 -1.934", "O -2.090 0.000 1.934", "O -2.090 1.934 0.000", "Sr 0.000 -2.042 -2.042", "Sr 0.000 -2.042 2.042", "Sr 0.000 2.042 -2.042", "Sr 0.000 2.042 2.042", "O 0.000 0.000 3.781", "O 0.000 3.781 0.000", "O 0.000 -3.781 0.000", "O 0.000 0.000 -3.781", "O -4.060 0.000 0.000", "O 4.060 0.000 0.000"], "notes": ["Some starts went lower by distorting the host throughout the cell, and those forms weren't taken."]}, "lattice_strain": {"method": "r²SCAN in VASP 6.6.1 (our patched build): the doped cell's stress, less the undoped cell's and corrected for the plane waves' cutoff and the forces left on its atoms, over the host's stiffness. This is the strain that would free the cell, to first order, averaged over the dopant's orientations. It includes the free carriers' own effect. The bands below are at the undoped lattice, and the gap's further change is the undoped host's under this strain, in r²SCAN.", "known_error": "Against measured lattices, for 17 dopants in Si, Ge, diamond, GaAs, GaSb and two oxides, the median error in the strain over the dopants' density was 0.25 Å³, or 9%, with every sign right, which passed our check. In those oxides, Nb's in SrTiO₃ was 1% too large, and Sn's in In₂O₃ 37% too small. It has no layered host.", "mean_linear_strain_percent": 0.542, "linear_strain_over_the_dopants'_density_ang3": 5.17, "gap's_further_change_eV": -0.036}, "bands": {"method": "Each method is a self-consistent run in VASP 6.6.1 (our patched build) on the structure above, with a Gaussian smearing of 0.08 eV and no spin–orbit coupling. Our own script unfolds its orbitals by projecting them on the host's Bloch states. A doped cell's band edge is where most of the weight of the host's edge state has gone, so the dopant's own states may lie in the gap beyond it. Where the dopant splits degenerate states, an edge or valley is the mean of those that fold onto one k-point of the cell. Changes are from the same cell with no dopant, and an edge's own shift is against the mean potential at the cores of the host's atoms beyond the dopant's neighbours. A share on an atom is that of the weight within all the atoms' spheres. Carriers count as free where over half of their orbital (or 35%, if that gives a whole number of them) lies on the host's few states nearest the edge, or nearly all on its nearest dozen, and the edge itself holds some. Two filled orbitals that share one such state evenly count as one. The plane waves reach 430 eV, with the PAW files Cl_GW, O_GW, Sr_sv and Ti_sv. The undoped host's Fermi surface for that many carriers comes from fine k-meshes of its primitive cell, in the same method, at 0 K, and gives the rigid bands' values. The unfolded band's shift and slope at 4 pairs of k-points then give the values with the dopant, and those with the same carriers in a uniform background in its place. Those points lie away from the array's Bragg planes, on HSE06's surface for the nearest of 0.5, 1, 2 or 3 carriers in the cell. An ordered array also slows an orbital just by mixing in the host's states that it folds nearby, as a random alloy wouldn't. So the slope is divided by that which the same mixture of up to 14 of the nearest would have in the rigid bands. The Fermi level and the edges keep the array's repulsion between those states, except among nearly level ones, whose mean is taken. The optical mass is ne²/ε₀ωp², with ωp unscreened, so a measured plasma edge lies lower by about √ε∞. It has no enhancement by phonons. None of these functionals has the carriers' dynamical screening, which narrows a real doped crystal's gap, and only the hybrid has part of their exchange. The array folds host states near the conduction edge onto each other, and the dopant's self-consistent potential mixes them. The scattering potential is the root-mean-square matrix element between those that first become nearly level, about 0.09 eV from the edge and 0.80 Å⁻¹ apart, times the cell's volume. Where a second band is nearly level at the same wavevector, the mean includes the element with it too, which may be zero by symmetry. In the Born approximation the rate of scattering between them goes as its square. It isn't a mobility, and says nothing of scattering between other states. It's left out where the dopant mixes them strongly with further levels.", "known_error": "The masses missed our check against measured plasma energies: for 10 pairs of host and dopant, HSE06's median error was 32%, and the meta-GGAs' 19 to 34%. In HSE06, Mo in In₂O₃ got no mass, and counts as a miss. P in Ge was within 1%, Sn in In₂O₃ about 10% too light, C in GaAs 45% too heavy, and Nb in SrTiO₃ 65% too light. Two labs' masses for Al in ZnO themselves differ by a factor of 1.8. The rise of the absorption edge, or of the Fermi level over the valence edge, missed our check: for 10 donors in oxides and GaN, HSE06's was always above the measured one, by a median of 0.24 eV, or 82%, and the meta-GGAs' by 0.23 to 0.29 eV. It had the right order in 39 of the 41 pairs of one lab's samples that differ by over 0.05 eV. The gap's narrowing by carriers missed our check: for Si in β-Ga₂O₃ and Zn in GaAs, HSE06 gave only about 12% of that inferred from measurements, and the meta-GGAs about 5%. In our tests on F in ZnO and Al in Si, a cutoff of 620 eV with finer grids moved the meta-GGAs' change of gap, Fermi level and mass by at most 1%. For Al in 54 atoms of Si, a finer k-mesh moved HSE06's by 3%, 1% and under 1%. The array's shape matters. For 147 dopants in two shapes of cell, scaled to one concentration, r²SCAN's change of gap differed by a median of 0.012 eV (28% of it), and for one in ten by over 0.04 eV, or more than its own size. Between two shapes of cell, for 120 donors and acceptors in r²SCAN, the dopant's effect on the Fermi level differed by a median of 0.006 eV (2% of its depth), and for one in ten by over 0.04 eV (9%). Its effect on the mass differed by under 4% of the mass for nine in ten.", "HSE06, a screened hybrid": {"k_mesh": "2×2×2, through Γ", "spin": "It was run without spin.", "outcome": "Each dopant gives 1 free electron to the host's conduction band, or 1.0×10²¹ cm⁻³.", "undoped_gap_eV": 3.306, "gap_change_eV": 0.078, "conduction_edge": {"shift_eV": 0.023, "weight_kept_percent": 96, "on_the_dopant_percent": 0.2, "split_between": [{"shift_eV": 0.004, "weight_percent": 63}, {"shift_eV": 0.061, "weight_percent": 33}]}, "valence_edge": {"shift_eV": -0.054, "weight_kept_percent": 96, "on_the_dopant_percent": 1.4, "split_between": [{"shift_eV": -0.082, "weight_percent": 62}, {"shift_eV": 0.002, "weight_percent": 33}]}, "free_electrons": {"with_the_dopant": {"fermi_level_above_the_conduction_edge_eV": 0.181, "fermi_level_above_the_valence_edge_eV": 3.565, "optical_mass_in_electron_masses": 0.686, "unscreened_plasma_energy_eV": 1.45}, "undoped_in_a_uniform_background": {"gap_change_eV": 0.056, "fermi_level_above_the_conduction_edge_eV": 0.178, "optical_mass_in_electron_masses": 0.678, "unscreened_plasma_energy_eV": 1.46}, "undoped_with_rigid_bands": {"fermi_level_above_the_conduction_edge_eV": 0.167, "optical_mass_in_electron_masses": 0.688, "unscreened_plasma_energy_eV": 1.45, "states_at_the_fermi_level_per_eV_cm3": 1.1e+22}}, "band_at_the_fermi_surface": {"slope_over_the_undoped_band's": 1.0, "at_each_pair_of_k_points": [1.01, 0.99, 1.03, 0.98], "with_only_the_seven_nearest_put_down_to_the_array": 1.0, "with_the_array's_own_slowing": 1.0, "weight_kept_percent": 95, "on_the_dopant_percent": 0.2, "on_the_replaced_atom_when_undoped_percent": 0.0}, "scattering_potential_for_electrons_eV_ang3": 13.0}, "r²SCAN, a meta-GGA": {"k_mesh": "6×6×6, through Γ", "spin": "It was run without spin.", "outcome": "Each dopant gives 1 free electron to the host's conduction band, or 1.0×10²¹ cm⁻³.", "undoped_gap_eV": 2.279, "gap_change_eV": 0.11, "conduction_edge": {"shift_eV": 0.059, "weight_kept_percent": 96, "on_the_dopant_percent": 0.2}, "valence_edge": {"shift_eV": -0.051, "weight_kept_percent": 96, "on_the_dopant_percent": 1.1, "split_between": [{"shift_eV": -0.081, "weight_percent": 63}, {"shift_eV": 0.006, "weight_percent": 33}]}, "free_electrons": {"with_the_dopant": {"fermi_level_above_the_conduction_edge_eV": 0.155, "fermi_level_above_the_valence_edge_eV": 2.544, "optical_mass_in_electron_masses": 0.74, "unscreened_plasma_energy_eV": 1.4}, "undoped_in_a_uniform_background": {"gap_change_eV": 0.088, "fermi_level_above_the_conduction_edge_eV": 0.153, "optical_mass_in_electron_masses": 0.736, "unscreened_plasma_energy_eV": 1.4}, "undoped_with_rigid_bands": {"fermi_level_above_the_conduction_edge_eV": 0.151, "optical_mass_in_electron_masses": 0.732, "unscreened_plasma_energy_eV": 1.4, "states_at_the_fermi_level_per_eV_cm3": 1.3e+22}, "rigid_bands'_change_with_spin_orbit_coupling": {"fermi_level's_depth_eV": 0.01, "optical_mass_percent": 2}}, "band_at_the_fermi_surface": {"slope_over_the_undoped_band's": 0.99, "at_each_pair_of_k_points": [0.98, 0.99, 1.0, 0.98], "with_only_the_seven_nearest_put_down_to_the_array": 0.99, "with_the_array's_own_slowing": 0.99, "weight_kept_percent": 95, "on_the_dopant_percent": 0.1, "on_the_replaced_atom_when_undoped_percent": 0.0}, "scattering_potential_for_electrons_eV_ang3": 10.0}, "TASK, a meta-GGA made for band gaps": {"k_mesh": "6×6×6, through Γ", "spin": "It was run without spin.", "outcome": "Each dopant gives 1 free electron to the host's conduction band, or 1.0×10²¹ cm⁻³.", "undoped_gap_eV": 2.707, "gap_change_eV": 0.121, "conduction_edge": {"shift_eV": 0.069, "weight_kept_percent": 96, "on_the_dopant_percent": 0.2}, "valence_edge": {"shift_eV": -0.052, "weight_kept_percent": 96, "on_the_dopant_percent": 1.1, "split_between": [{"shift_eV": -0.082, "weight_percent": 62}, {"shift_eV": 0.008, "weight_percent": 33}]}, "free_electrons": {"with_the_dopant": {"fermi_level_above_the_conduction_edge_eV": 0.142, "fermi_level_above_the_valence_edge_eV": 2.97, "optical_mass_in_electron_masses": 0.763, "unscreened_plasma_energy_eV": 1.38}, "undoped_in_a_uniform_background": {"gap_change_eV": 0.101, "fermi_level_above_the_conduction_edge_eV": 0.14, "optical_mass_in_electron_masses": 0.759, "unscreened_plasma_energy_eV": 1.38}, "undoped_with_rigid_bands": {"fermi_level_above_the_conduction_edge_eV": 0.137, "optical_mass_in_electron_masses": 0.757, "unscreened_plasma_energy_eV": 1.38, "states_at_the_fermi_level_per_eV_cm3": 1.5e+22}}, "band_at_the_fermi_surface": {"slope_over_the_undoped_band's": 0.99, "at_each_pair_of_k_points": [0.99, 0.99, 1.01, 0.98], "with_only_the_seven_nearest_put_down_to_the_array": 0.99, "with_the_array's_own_slowing": 0.99, "weight_kept_percent": 95, "on_the_dopant_percent": 0.1, "on_the_replaced_atom_when_undoped_percent": 0.0}, "scattering_potential_for_electrons_eV_ang3": 9.0}, "LAK, a meta-GGA made for gaps and bonding": {"k_mesh": "6×6×6, through Γ", "spin": "It was run without spin.", "outcome": "Each dopant gives 1 free electron to the host's conduction band, or 1.0×10²¹ cm⁻³.", "undoped_gap_eV": 2.494, "gap_change_eV": 0.112, "conduction_edge": {"shift_eV": 0.059, "weight_kept_percent": 96, "on_the_dopant_percent": 0.2}, "valence_edge": {"shift_eV": -0.053, "weight_kept_percent": 96, "on_the_dopant_percent": 1.0, "split_between": [{"shift_eV": -0.084, "weight_percent": 63}, {"shift_eV": 0.007, "weight_percent": 33}]}, "free_electrons": {"with_the_dopant": {"fermi_level_above_the_conduction_edge_eV": 0.151, "fermi_level_above_the_valence_edge_eV": 2.757, "optical_mass_in_electron_masses": 0.772, "unscreened_plasma_energy_eV": 1.37}, "undoped_in_a_uniform_background": {"gap_change_eV": 0.09, "fermi_level_above_the_conduction_edge_eV": 0.149, "optical_mass_in_electron_masses": 0.768, "unscreened_plasma_energy_eV": 1.37}, "undoped_with_rigid_bands": {"fermi_level_above_the_conduction_edge_eV": 0.147, "optical_mass_in_electron_masses": 0.765, "unscreened_plasma_energy_eV": 1.37, "states_at_the_fermi_level_per_eV_cm3": 1.3e+22}}, "band_at_the_fermi_surface": {"slope_over_the_undoped_band's": 0.99, "at_each_pair_of_k_points": [0.99, 0.99, 1.0, 0.98], "with_only_the_seven_nearest_put_down_to_the_array": 0.99, "with_the_array's_own_slowing": 0.99, "weight_kept_percent": 95, "on_the_dopant_percent": 0.1, "on_the_replaced_atom_when_undoped_percent": 0.0}, "scattering_potential_for_electrons_eV_ang3": 10.0}, "agreement": "The methods agree on the number of free carriers. At the undoped lattice the gap widens in HSE06, r²SCAN, TASK and LAK. Against the rigid bands', the optical mass changes by no more than 8% in HSE06, r²SCAN, TASK and LAK."}, "run_times": ["PBEsol relaxation of a doped cell in VASP, 6 runs (80 atoms): 706 to 2,116 s each on 8 vCPUs (Intel Xeon).", "r²SCAN relaxation of a doped cell in VASP, 2 runs (80 atoms): 1,062 to 4,383 s each on 32 vCPUs (AMD EPYC, Intel Xeon).", "r²SCAN bands of the doped cell in VASP (80 atoms): 1,523 s on 32 vCPUs (Intel Xeon).", "r²SCAN stress of the doped cell in VASP (80 atoms): 3,365 s on 32 vCPUs (AMD EPYC).", "r²SCAN stress of the undoped cell in VASP (80 atoms): 1,286 s on 32 vCPUs (AMD EPYC).", "r²SCAN bands of the undoped cell in VASP (80 atoms): 695 s on 32 vCPUs (AMD EPYC).", "r²SCAN bands of the undoped cell with carriers in a uniform background in VASP (80 atoms): 1,858 s on 32 vCPUs (AMD EPYC).", "TASK bands of the doped cell in VASP (80 atoms): 3,170 s on 32 vCPUs (AMD EPYC).", "TASK bands of the undoped cell in VASP (80 atoms): 1,466 s on 32 vCPUs (Intel Xeon).", "TASK bands of the undoped cell with carriers in a uniform background in VASP (80 atoms): 1,407 s on 32 vCPUs (Intel Xeon).", "LAK bands of the doped cell in VASP (80 atoms): 1,925 s on 32 vCPUs (AMD EPYC).", "LAK bands of the undoped cell in VASP (80 atoms): 1,266 s on 32 vCPUs (AMD EPYC).", "LAK bands of the undoped cell with carriers in a uniform background in VASP (80 atoms): 1,211 s on 32 vCPUs (AMD EPYC).", "HSE06 bands of the doped cell in VASP (80 atoms): 13,206 s on 32 vCPUs (AMD EPYC).", "HSE06 bands of the undoped cell in VASP (80 atoms): 11,108 s on 32 vCPUs (AMD EPYC).", "HSE06 bands of the undoped cell with carriers in a uniform background in VASP (80 atoms): 12,364 s on 32 vCPUs (AMD EPYC)."]}